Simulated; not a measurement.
{"formula": "NaMn2H2Si3BO11", "space_group": "P-1", "property": "band gap and magnetic moments under pressure", "method": {"name": "r²SCAN+U (U = 1.7 eV on Mn), from cells of slightly less and more volume with the shape and atoms relaxed, at 0 K", "program": "dft", "known_error": "In our tests of r²SCAN on nine mostly stiff crystals without moments, the gap's dE/d ln V was on average 1.0 eV from the measured one and its dE/dP 7 meV per GPa, though a soft crystal's error per GPa can be many times that, and those tests say nothing of a magnet's slopes."}, "notes": ["The remaining notes are on the crystal's structure and ground state.", "In our tests on oxides of divalent Mn or Ni, the gap in r²SCAN with a U was mostly too narrow, by up to 1.8 eV.", "r²SCAN+U can choose the wrong magnetic order, or give one to a crystal that really has none."], "caution": "Some of these results are doubtful; see the notes after them.", "structure": {"cell": {"a": 6.846, "b": 7.55, "c": 8.886, "alpha": 100.02, "beta": 103.27, "gamma": 102.75}, "sites": [["Na", "2i", 0.1186, 0.3503, 0.1853], ["Mn", "2i", 0.1314, 0.8766, 0.6113], ["Mn", "2i", 0.3764, 0.1305, 0.4036], ["H", "2i", 0.2938, 0.8643, 0.925], ["H", "2i", 0.4756, 0.212, 0.19], ["Si", "2i", 0.01, 0.7368, 0.2247], ["Si", "2i", 0.2701, 0.4733, 0.6165], ["Si", "2i", 0.455, 0.7414, 0.2134], ["B", "2i", 0.2887, 0.1311, 0.9712], ["O", "2i", 0.0793, 0.9199, 0.369], ["O", "2i", 0.0958, 0.4477, 0.7184], ["O", "2i", 0.1399, 0.2365, 0.9321], ["O", "2i", 0.1847, 0.3155, 0.4505], ["O", "2i", 0.2018, 0.9329, 0.8756], ["O", "2i", 0.2013, 0.6769, 0.1686], ["O", "2i", 0.3326, 0.1358, 0.1432], ["O", "2i", 0.3266, 0.6868, 0.6021], ["O", "2i", 0.4433, 0.0782, 0.6384], ["O", "2i", 0.4783, 0.4371, 0.7302], ["O", "2i", 0.4896, 0.2178, 0.9462]], "relaxed_in": "r²SCAN+U (U = 1.7 eV on Mn)", "starting_structure": "a calculated one from the Materials Project"}, "values": {"gap_slope_with_pressure_meV_per_GPa": 6.9, "gap_slope_with_log_volume_eV": -0.56, "least_direct_gap_slope_with_log_volume_eV": -0.56, "log_moment_slope_with_log_volume": 0.0, "hydrostatic_bulk_modulus_GPa": 81.2}, "ground_state": {"method": "r²SCAN+U", "program": "dft", "energy_above_hull_meV_per_atom": 0, "band_gap_eV": 3.48, "magnetic_order": "ferromagnetic", "kind_of_order_is_decided_in_this_method": false}, "notes_on_the_results": {"notes": ["With 2% less and more volume (steps of 0.02 in ln V), and the shape and atoms relaxed, in the same magnetic order, the pressure changes by +1.70 and −1.55 GPa, which is a bulk modulus of 81.2 GPa. Each 1% of volume changes a by 0.20%, b by 0.36% and c by 0.33%, and the angles too.", "The r²SCAN+U gap changes by +11 meV when squeezed and by −11 meV when stretched, so dE/d ln V is −0.56 eV and dE/dP is 6.9 meV per GPa.", "The gap stays direct, so the least direct gap has nearly the same slope.", "The integral of the spin density's size, which is 0.50 μB per atom, changes by 0.00% when squeezed and by 0.00% when stretched, so d ln m/d ln V is 0.00. The net moment doesn't change.", "A slope of under 1 eV in the volume is within the method's error, so even its sign is unsure.", "The remaining notes are on the crystal's structure and ground state.", "The magnetic order is undecided, since the lowest states are too close to rank with confidence.", "The gap depends on the order: in r²SCAN+U and on the same k-points, another state, with opposed spins and no net moment, has a gap that is 0.23 eV wider."]}, "run_times": {"this_property": ["r²SCAN+U relaxation in a fixed cell, 9 runs (40 atoms, 112 k-points, spin-polarised): from 1.8 min (4 steps) to 3.0 min (7 steps) on 16 vCPUs (AMD EPYC), summing to 22 min.", "r²SCAN+U single point with band energies, 3 runs (40 atoms, 112 k-points, bands at 49 k-points, spin-polarised): 57 to 90 s each on 16 vCPUs (AMD EPYC), summing to 3.4 min.", "Together these used 6.8 vCPU-hours."]}}